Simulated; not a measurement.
{"formula": "ThCoSb", "space_group": "F-43m", "property": "relaxed structure and formation energy", "method": {"name": "r²SCAN", "program": "our DFT code", "known_error": "On compounds other than oxides and halides in our tests, it missed measured formation enthalpies by 0.06 eV per atom and volumes by 1.6% on average. Its competing phases and elements may have used any of our builds. Put on one zero, their energies agreed within 0.13 meV per atom in nine of ten, but about one magnetic run in fifty ended in another state."}, "notes": ["A learned potential took the relaxation's first steps, and DFT finished it. No distortion of lower symmetry was looked for, except any that an order of spins or orbitals brings, so the crystal may be unstable against one.", "The values with spin–orbit coupling rest on a further run, with no atom moved. All the others leave it out. In our tests on ThN and ThTe, the coupling raised the formation energy by 0.01 eV per atom in our DFT code, but by 0.06 and 0.03 in VASP.", "The hull is built from a list of measured and predicted phases of these elements, in the same method. Most of those were relaxed by a learned potential and then loosely by DFT, which in a few left the potential's cell as it was.", "In our tests the cohesive energies of 22 transition metals missed by 0.4 eV per atom on average, and a compound carries its elements' errors in proportion.", "In our tests the cohesive energies of Th to Cm missed by up to 1 eV per atom.", "Our list of phases has no other structure of this formula, so none was compared.", "r²SCAN puts the magnetic metals Cr, Fe and Co too low in energy beside many of their compounds, so one that has been made can seem unstable, most of all where that element is among its competing phases. In our tests, the formation energies of CoSb, Co₂P, Zr₂Co, HfCo₂, FeGe, FeSi and Cr₃Si lay about 0.1 to 0.2 eV per atom above measured ones, but those of Pt's alloys with Cr or Fe (CrPt₃, FePt, FePt₃ and Fe₃Pt) lay about as far below.", "Thorium has no stable isotope, so this crystal is radioactive."], "caution": "Some of these results are doubtful; see the notes after them.", "values": {"formation_energy_eV_per_atom": -0.686, "energy_above_hull_meV_per_atom": 46, "cohesive_energy_eV_per_atom": 5.09, "band_gap_eV": 0.77, "gap_is_direct": false, "least_direct_gap_eV": 1.19, "density_g_per_cm3": 9.98, "volume_Å3_per_atom": 22.89, "magnetic_order": "none", "formation_energy_with_spin_orbit_eV_per_atom": -0.688, "band_gap_with_spin_orbit_eV": 0.67, "least_direct_gap_with_spin_orbit_eV": 0.94, "dimensions_of_bonding": 3, "is_polar": false, "nearest_neighbours_Å": {"Co–Sb": 2.81, "Th–Co": 2.81}, "neighbours": {"Th": "4 Co at 2.81 Å and 6 Sb at 3.25 Å", "Co": "4 Sb at 2.81 Å and 4 Th at 2.81 Å", "Sb": "4 Co at 2.81 Å and 6 Th at 3.25 Å"}, "lowest_mixture_of_other_formulas": [{"formula": "ThSb", "space_group": "Fm-3m", "share_of_atoms": 0.667, "formation_energy_eV_per_atom": -1.097, "structure_is_from": "the Materials Project"}, {"formula": "Co", "share_of_atoms": 0.333}], "energy_above_that_mixture_meV_per_atom": 46}, "structure": {"cell": {"a": 6.5}, "sites": [["Th", "4a", 0, 0, 0], ["Co", "4c", 0.25, 0.25, 0.25], ["Sb", "4b", 0.5, 0.5, 0.5]], "relaxed_in": "r²SCAN", "before_relaxation": {"source": "a calculated one from the Alexandria database", "space_group": "F-43m", "cell": {"a": 6.523}, "sites": [["Th", "4a", 0, 0, 0], ["Co", "4c", 0.25, 0.25, 0.25], ["Sb", "4b", 0.5, 0.5, 0.5]]}}, "notes_on_the_results": {"notes": ["The formation energy is relative to fcc Th, ferromagnetic fcc Co (lower in r²SCAN than its usual form) and rhombohedral Sb.", "The relaxed crystal is itself among the listed phases, one built by analogy with a form of ThRhSb.", "No moments survive from a start with parallel spins.", "The band gap is indirect, from L to a point near k = (0.5, 0, 0). The least direct gap lies at X. Here k is in the reciprocal axes of the conventional cell.", "Without spin–orbit coupling, a narrow gap in r²SCAN of a compound of Sb, Te, Hg or Tl can be too wide as well as too narrow."]}, "run_times": {"relaxation_and_ground_state": ["The learned potential PET-OMat, first guess at the structure, which DFT may not use (3 atoms): 7 s on 4 vCPUs (Intel Xeon).", "Our DFT code, r²SCAN single point, 3 runs (3 atoms): from 3 s (8×8×8 k-mesh) to 4 s (5×5×5 k-mesh, spin-polarised) on 4 vCPUs (AMD EPYC), summing to 10 s.", "Our DFT code, r²SCAN relaxation (3 atoms, 7×7×7 k-mesh, 4 steps): 4 s on 4 vCPUs (AMD EPYC).", "Our DFT code, r²SCAN single point with band energies, 2 runs (3 atoms, 7×7×7 k-mesh): 3 s (bands at 12 k-points) and 4 s (bands at 72 k-points) on 4 vCPUs (AMD EPYC).", "Our DFT code, r²SCAN+SOC single point with band energies (3 atoms, 6×6×6 k-mesh, bands at 10 k-points): 5 s on 4 vCPUs (AMD EPYC).", "Together these used 2.2 vCPU-minutes."]}}